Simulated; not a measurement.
{"formula": "ZnIn2SnF6", "space_group": "R-3", "property": "Mössbauer parameters", "of": {"nucleus": "119Sn"}, "method": {"name": "r²SCAN", "program": "dft", "known_error": "In our tests its isomer shifts missed 27 measured ones by 0.12 mm/s on average, and its splittings were typically a quarter off, and too large for tin(II)."}, "notes": ["The parameters are for atoms at rest. Velocities are for the γ ray of 23.87 keV. The splitting has the sign of eQVzz, for the excited level's tabulated quadrupole moment Q of −132 mb (Stone, IAEA, INDC(NDS)-0833, 2021).", "The isomer shift is against CaSnO₃ or SnO₂, from the density at the nucleus by a straight line that is fitted to the measured shifts of 27 sites. How well it ranks similar crystals hasn't been tested.", "Spin–orbit coupling is left out, which can move the gradients at and beside In and Sn. In our tests it moved some heavy elements' by next to nothing, and Bi's in Bi₂Se₃ by over half.", "The remaining notes are on the crystal's structure and ground state.", "The gap of a halide in r²SCAN is typically 25 to 35% too narrow, by our tests."], "structure": {"cell": {"a": 6.589, "c": 12.777}, "sites": [["Zn", "3a", 0, 0, 0], ["In", "6c", 0, 0, 0.2426], ["Sn", "3b", 0, 0, 0.5], ["F", "18f", 0.0506, 0.2561, 0.1046]], "relaxed_in": "r²SCAN", "starting_structure": "a calculated one from the Alexandria database"}, "values": {"sites": {"Sn": {"isomer_shift_mm_per_s": 4.37, "quadrupole_splitting_mm_per_s": 1.29, "Vzz_1e21_V_per_m2": -15.6, "asymmetry": 0, "Vzz_axis": "along c"}}}, "ground_state": {"method": "r²SCAN", "program": "dft", "energy_above_hull_meV_per_atom": 113, "magnetic_order": "none"}, "notes_on_the_results": {"notes": ["By Löwdin's projections, Sn's valence shell holds 1.82 s and 1.19 p electrons, of which the p orbital along the axis of Vzz holds 0.58 electrons, and the two across it 0.30 each on average. These counts move charge from anions to cations, so they compare only between sites with like neighbours, and to about 0.03 electron. In our tests such counts followed large changes of a gradient, but not always those of about 10%. In a few test crystals an s electron was worth about +3.6 mm/s of shift, and a p electron −0.4."]}, "run_times": {"this_property": ["r²SCAN single point with electric field gradients (10 atoms, 7×7×7 k-mesh): 13 s on 4 vCPUs (AMD EPYC).", "r²SCAN single point (10 atoms, 7×7×7 k-mesh): 18 s on 4 vCPUs (AMD EPYC).", "Together these used 2.1 vCPU-minutes."]}}